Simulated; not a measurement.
{"formula": "W3Ir5", "space_group": "Cmmm", "property": "Mössbauer parameters", "of": {"nucleus": "193Ir"}, "method": {"name": "r²SCAN", "program": "dft", "known_error": "These runs use's own PAW data, which differ from the ground state's."}, "notes": ["Spin–orbit coupling is left out, which can move the gradients at and beside W and Ir. In our tests it moved some heavy elements' by next to nothing, and Bi's in Bi₂Se₃ by over half."], "structure": {"cell": {"a": 7.768, "b": 7.794, "c": 3.886}, "sites": [["W", "2a", 0, 0, 0], ["W", "4h", 0.2514, 0, 0.5], ["Ir", "2b", 0.5, 0, 0], ["Ir", "4e", 0.25, 0.25, 0], ["Ir", "4j", 0, 0.247, 0.5]], "relaxed_in": "r²SCAN", "starting_structure": "a calculated one from the Alexandria database"}, "values": {"sites": {"Ir1": {"isomer_shift_mm_per_s": 0.34, "quadrupole_splitting_mm_per_s": -0.44, "Vzz_1e21_V_per_m2": -2.6, "asymmetry": 0.8, "Vzz_axis": "along a"}, "Ir2": {"isomer_shift_mm_per_s": 0.58, "quadrupole_splitting_mm_per_s": -0.96, "Vzz_1e21_V_per_m2": -5.98, "asymmetry": 0.53, "Vzz_axis": "at 15° to its shortest bond (to W)"}, "Ir3": {"isomer_shift_mm_per_s": 0.59, "quadrupole_splitting_mm_per_s": -0.41, "Vzz_1e21_V_per_m2": -2.6, "asymmetry": 0.32, "Vzz_axis": "along b"}}, "mean_isomer_shift_mm_per_s": 0.54}, "ground_state": {"method": "r²SCAN", "program": "dft", "energy_above_hull_meV_per_atom": 88, "magnetic_order": "none"}, "notes_on_the_results": {"notes": ["The parameters are for atoms at rest. Velocities are for the γ ray of 73 keV. The splitting has the sign of eQVzz, for the ground level's tabulated quadrupole moment Q of +751 mb (Stone, IAEA, INDC(NDS)-0833, 2021). A site's number counts its element's sites in the structure's order.", "By Löwdin's projections in the DFT code, Ir1's d orbitals hold 7.88 electrons, and dxy + dx²−y² − (dxz + dyz)/2 − dz² is +0.01, with z along the axis of Vzz; Ir2's d orbitals hold 7.88 electrons, and dxy + dx²−y² − (dxz + dyz)/2 − dz² is −0.01, with z along the axis of Vzz; Ir3's d orbitals hold 7.88 electrons, and dxy + dx²−y² − (dxz + dyz)/2 − dz² is +0.02, with z along the axis of Vzz. These counts move charge from anions to cations, so they compare only between sites with like neighbours, and to about 0.03 electron. A positive imbalance makes Vzz more positive, but uneven p orbitals, which aren't counted, often outweigh it.", "The isomer shift is against Ir metal, from the density at the nucleus by a straight line that is fitted to the measured shifts of 7 sites. So few sites make the known error itself unsure, and five of them are complex ions, which we calculated in salts of our own choice."]}, "run_times": {"this_property": ["r²SCAN single point with electric field gradients (8 atoms, 3,328 k-points): 78 s on 4 vCPUs (Intel Xeon).", "r²SCAN single point with electric field gradients on a coarser k-mesh as a check (8 atoms, 1,584 k-points): 48 s on 4 vCPUs (Intel Xeon).", "r²SCAN single point (8 atoms, 800 k-points): 48 s on 4 vCPUs (Intel Xeon).", "Together these used 12 vCPU-minutes."]}}